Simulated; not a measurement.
{"formula": "LaMnO4", "space_group": "P2_1/c", "property": "lattice thermal conductivity", "of": {"temperature_K": 600}, "method": {"name": "the phonons' Boltzmann equation with three-phonon, four-phonon and isotope scattering but none by spins, and wave-like tunnelling between branches, on forces from r²SCAN+U", "program": "The DFT code, phono3py 4.13 and FourPhonon 1.3, with our own scripts for the force constants", "known_error": "In our test of r²SCAN near 300 K on 7 crystals with such strongly damped phonons, it was typically a factor of 1.4 from the measured value, and mostly too low. None of those was a metal or a magnet, or held hydrogen."}, "notes": ["The crystal is taken as perfectly ordered, and any mixing of its elements on one kind of site, as in a solid solution, would usually lower the conductivity, and greatly if their masses differ widely.", "The conductivity is a mean over directions, for the perfect lattice as it is at 0 K, whether or not that survives to this temperature.", "The force constants were fitted to the forces in 70 randomly displaced supercells, with Born charges found by perturbation theory with PBEsol+U, on the crystal as relaxed in that, with a U of 3.9 eV on Mn.", "The forces are those of the ferromagnetic state that was calculated, at 0 K. Heat that the spins carry is left out, and so is their scattering of phonons. That scattering would lower the lattice's part, above all where the spins are disordered. In our test at 300 K, MnF₂, MnO and MnTe, and NiO and Fe₂O₃ with a U, came out at 0.7 to 1.4 times their measured conductivities, but Cr₂O₃ at 3.4 times.", "The strongest bonds set the cubic forces' share, which says little of a loosely held atom.", "The carriers' medians are weighted by the heat that each mode carries, and that of the free path needn't be the product of the other two. These medians follow whichever modes still carry the heat, so more scattering can raise them.", "Branches are counted from the lowest at each wavevector.", "The phonons' mesh has 245 wavevectors, and a listed mode's share of the heat is that of all its equivalent wavevectors together. The modes nearest Γ also stand for the longer waves that the mesh misses, so their shares, and those of the lowest frequencies, depend on the mesh. The four-phonon rates are sampled at random, so the lifetime and share of a mode that is scattered mostly that way can be far off.", "Tunnelling between branches is in the conductivity, and is left out of the shares of the heat and of the medians.", "The heat capacity and the diffusivity too are the vibrations' alone.", "Wavevectors q are in the reciprocal axes of the conventional cell.", "The remaining notes are on the crystal's structure and ground state.", "In our tests on oxides, the gap in r²SCAN with a U missed measured ones by 0.5 eV on average, and was about as often too wide as too narrow.", "r²SCAN+U can choose the wrong magnetic order, or give one to a crystal that really has none."], "caution": "Some of these results are doubtful; see the notes after them.", "structure": {"cell": {"a": 6.666, "b": 7.257, "c": 8.381, "beta": 125.89}, "sites": [["La", "4e", 0.1794, 0.1558, 0.2807], ["Mn", "4e", 0.311, 0.6645, 0.1988], ["O", "4e", 0.1043, 0.6598, 0.6102], ["O", "4e", 0.1821, 0.0015, 0.7525], ["O", "4e", 0.3423, 0.6105, 0.0185], ["O", "4e", 0.394, 0.218, 0.1209]], "relaxed_in": "r²SCAN+U (U = 1.7 eV on Mn)", "starting_structure": "a guess, made by putting other elements into another crystal's structure, and relaxing or resizing it with learned potentials"}, "values": {"conductivity_W_per_m_K": 1.3, "conductivity_by_axis_W_per_m_K": {"a": 1.6, "b": 1.2, "c": 1.4}, "principal_conductivities_W_per_m_K": [1.2, 1.2, 1.6], "isotopically_pure_conductivity_W_per_m_K": 1.3, "conductivity_in_100_nm_grains_W_per_m_K": 1.3, "conductivity_by_axis_within_one_100_nm_grain_W_per_m_K": {"a": 1.5, "b": 1.1, "c": 1.3}, "frequency_below_which_heat_is_carried_in_100_nm_grains_cm-1": {"50%": 55, "90%": 316}, "percent_of_heat_by_the_lowest_three_branches_in_100_nm_grains": 64, "lattice_thermal_diffusivity_mm2_per_s": 0.48, "isochoric_heat_capacity_MJ_per_m3_K": 2.78, "heat_carriers": {"median_free_path_nm": 6.0, "median_speed_km_per_s": 2.3, "median_lifetime_ps": 2.0, "percent_of_heat_capacity_that_carries_half_the_heat": 0.75}, "frequency_below_which_heat_is_carried_cm-1": {"50%": 53, "90%": 289}, "percent_of_heat_by_frequency_cm-1": {"0 to 100": 76, "100 to 200": 11, "200 to 300": 3, "300 to 400": 4, "400 to 500": 1, "500 to 600": 0, "600 to 700": 0, "700 to 800": 2, "over 800": 3}, "percent_of_heat_by_branch": {"1": 27, "2": 25, "3": 16, "4": 3, "5": 2, "6": 2, "7 to 72": 27}, "modes_that_carry_the_most_heat": [{"branch": 3, "at": "q = (0, 1/7, 0)", "equivalent_wavevectors": 2, "frequency_cm-1": 37, "speed_km_per_s": 5.4, "lifetime_ps": 4.9, "percent_of_heat": 2.6}, {"branch": 3, "at": "q = (1/7, 0, 0)", "equivalent_wavevectors": 2, "frequency_cm-1": 49, "speed_km_per_s": 5.4, "lifetime_ps": 3.4, "percent_of_heat": 2.5}, {"branch": 2, "at": "q = (0, 1/7, 0)", "equivalent_wavevectors": 2, "frequency_cm-1": 19, "speed_km_per_s": 2.9, "lifetime_ps": 16, "percent_of_heat": 2.4}, {"branch": 1, "at": "q = (1/7, 1/7, −1/5)", "equivalent_wavevectors": 4, "frequency_cm-1": 29, "speed_km_per_s": 3.0, "lifetime_ps": 6.7, "percent_of_heat": 2.3}, {"branch": 1, "at": "q = (1/7, 0, −1/5)", "equivalent_wavevectors": 2, "frequency_cm-1": 25, "speed_km_per_s": 2.8, "lifetime_ps": 12, "percent_of_heat": 2.2}, {"branch": 3, "at": "q = (1/7, 1/7, 0)", "equivalent_wavevectors": 4, "frequency_cm-1": 54, "speed_km_per_s": 4.7, "lifetime_ps": 2.5, "percent_of_heat": 2.2}, {"branch": 3, "at": "q = (1/7, 0, −1/5)", "equivalent_wavevectors": 2, "frequency_cm-1": 49, "speed_km_per_s": 5.5, "lifetime_ps": 2.7, "percent_of_heat": 2.0}, {"branch": 1, "at": "q = (0, 1/7, 0)", "equivalent_wavevectors": 2, "frequency_cm-1": 14, "speed_km_per_s": 2.1, "lifetime_ps": 24, "percent_of_heat": 2.0}], "heat_capacity_weighted_anharmonic_linewidth_percent_of_frequency": 6.7, "cubic_forces_at_classical_thermal_displacements_percent_of_harmonic": 23, "four_phonon_percent_of_heat_carrying_phonons_scattering": 19, "tunnelling_percent_of_conductivity": 40}, "ground_state": {"method": "r²SCAN+U", "program": "dft", "energy_above_hull_meV_per_atom": 61, "magnetic_order": "ferromagnetic", "kind_of_order_is_decided_in_this_method": false}, "notes_on_the_results": {"notes": ["The direction of the lowest principal value lies along b.", "The conductivity would be 16% higher without four-phonon scattering, and unchanged in the relaxation-time approximation.", "Our own correction for the longest sound waves, which phono3py's mesh samples poorly, gives 9% of the conductivity.", "The grains' walls are taken to scatter every phonon. The conductivity in grains includes 0.54 W/(m K) of tunnelling, which was calculated again with the walls' scattering added to the modes' widths. The values by axis within one grain include tunnelling.", "Tunnelling isn't calculated again for the mean values without four-phonon scattering and with one isotope of each element, but is held at 0.54 W/(m K).", "By the fitted force constants, the lowest optical mode at Γ is 68 cm⁻¹, with 74% of its kinetic energy on La and 17% on O; and the lowest mode of the waves that double the cell, at q = (0, 0, 1/2), is 45 cm⁻¹, moving the atoms mostly along a, with 61% of its kinetic energy on La, 23% on O and 15% on Mn. A mode can be low because its atoms are heavy, so these shares needn't show which atom is held most loosely.", "At 600 K its phonons are strongly damped. Heat then also shifts their frequencies, which is left out, and can change the value by a third or more.", "A separate calculation of its harmonic spectrum, by frozen waves, found no imaginary mode at its own wavevectors.", "The remaining notes are on the crystal's structure and ground state.", "The magnetic order is undecided, since the lowest states are too close to rank with confidence.", "The gap depends on the order: in r²SCAN+U and on the same k-points, another state, with opposed spins and no net moment, has a gap that is 0.28 eV wider."]}, "run_times": {"this_property": ["Drawing of randomly displaced supercells: 3 s on 4 vCPUs (AMD EPYC).", "r²SCAN+U single point, 74 runs (spin-polarised): from 27 s (72 atoms, 6 k-points) to 3.0 min (120 atoms, 12 k-points) on 16 vCPUs, summing to 92 min.", "PBEsol+U single point, 4 runs (24 atoms, spin-polarised): from 11 s (16 k-points, light settings) to 20 s (36 k-points) on 4 vCPUs (AMD EPYC), summing to 62 s.", "PBEsol+U single point (24 atoms, 126 k-points, spin-polarised): 21 s on 16 vCPUs (AMD EPYC).", "PBEsol+U search for the lowest filling of the orbitals, 2 runs (24 atoms, 8 k-points, spin-polarised, light settings): 12 to 35 s each on 4 vCPUs (AMD EPYC).", "PBEsol+U relaxation (24 atoms, 36 k-points, spin-polarised, 6 steps): 20 s on 16 vCPUs (AMD EPYC).", "PBEsol+U single point with band energies, 3 runs (24 atoms, 126 k-points, spin-polarised): from 18 s (bands at 14 k-points) to 31 s (bands at 79 k-points) on 16 vCPUs (AMD EPYC), summing to 69 s.", "PBEsol+U DFPT permittivity and Born charges with their ground state (24 atoms, 72 k-points, further k-points of its own for the field's response, spin-polarised): 2.2 min on 16 vCPUs (AMD EPYC).", "phono3py and FourPhonon, phonon Boltzmann transport with three-phonon scattering and randomly sampled four-phonon processes, after a fit of force constants to given forces (24 atoms, 245 three-phonon q-points): 6.8 min on 16 vCPUs (AMD EPYC).", "Together these used 28 vCPU-hours."]}}